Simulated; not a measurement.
{"formula": "Rb4P3", "space_group": "Cmcm", "property": "orbital make-up of the electronic states", "method": {"name": "r²SCAN+rVV10, with Löwdin's projections of the states", "program": "our DFT code", "known_error": "In our tests on 61 crystals, our DFT code and VASP agreed within 0.05 eV on a centre and 1 point on a share nine times in ten, but another choice of orbitals often changes a share by 10 to 60% of itself, and typically moves a centre by 0.1 eV, or by 0.3 for an early metal's d and 0.7 for a metal's p."}, "notes": ["Our DFT code projects the states on free atoms' orbitals, made orthogonal by Löwdin's method, and our own script averages over energy, so counts and shares are approximate.", "A shell's centre is the mean energy of the middle 80% of its filled states, over all its element's atoms, and its marks are the means around their 10% and 90% points. Its count includes its share of the bonds, so a formally empty shell has one too.", "Energies are from the valence-band top, and states are counted down to −17 eV. A shell may have gaps between its marks, so its centre is a mean and needn't be a level. Weight in a distant band can pull a mark far out, and the centre too.", "The shares of the highest filled and the lowest empty state are means over any states that are degenerate with them. Those within 0.3 eV can differ, since a flatter band nearby can outweigh that state.", "The rest of the states lies in shells that aren't named, such as most elements' outer s, or in no orbital, as between the atoms. Most metals' empty p shells aren't projected on, so their neighbours' counts and shares take in part of that weight.", "These states are calculated without spin–orbit coupling, which would split Rb 4p.", "The remaining notes are on the crystal's structure and ground state.", "r²SCAN+rVV10 can choose the wrong magnetic order, or give one to a crystal that really has none."], "caution": "The crystal's structure or ground state is in some doubt; see the notes after the results.", "structure": {"cell": {"a": 5.273, "b": 11.584, "c": 15.019}, "sites": [["Rb", "4a", 0, 0, 0], ["Rb", "4c", 0, 0.0216, 0.25], ["Rb", "8f", 0, 0.3109, 0.1115], ["P", "4c", 0, 0.7167, 0.25], ["P", "8f", 0, 0.3789, 0.6248]], "relaxed_in": "r²SCAN+rVV10", "starting_structure": "a calculated one, made by putting other elements into a structure from the Materials Project or the Crystallography Open Database and relaxing it with the learned potential PET-OMat"}, "values": {"filled_shells": {"Rb 4p": {"electrons_per_atom": 6.0, "centre_eV": -12.5, "lower_mark_eV": -13.2, "upper_mark_eV": -12.0}, "P 3p": {"electrons_per_atom": 4.1, "centre_eV": -2.26, "lower_mark_eV": -6.3, "upper_mark_eV": -0.6}}, "shares_within_0.3_eV_of_the_valence_band_top_percent": {"P 3p": 83, "the rest": 17}, "shares_within_0.3_eV_of_the_conduction_band_bottom_percent": {"P 3p": 82, "the rest": 18}, "shares_of_the_highest_filled_state_percent": {"P 3p": 88, "the rest": 12}, "shares_of_the_lowest_empty_state_percent": {"P 3p": 73, "the rest": 27}}, "ground_state": {"method": "r²SCAN+rVV10", "program": "our DFT code", "energy_above_hull_meV_per_atom": 1, "magnetic_order": "antiferromagnetic"}, "notes_on_the_results": {"notes": ["The highest energy at which Rb 4p holds most of the states is −11.58 eV, and the next band begins 1.55 eV above that.", "The remaining notes are on the crystal's structure and ground state.", "In r²SCAN+rVV10, a gap as narrow as this crystal's is often half the real one, or less."]}, "run_times": {"this_property": ["Our DFT code, r²SCAN+rVV10 single point with density of states (28 atoms, 45 k-points, 216-point k-mesh for the density of states, spin-polarised): 3.6 min on 16 vCPUs (Intel Xeon)."]}}